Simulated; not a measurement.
{"formula": "Ag3P11", "space_group": "Cm", "property": "point defect", "of": {"defect": "O on P's site", "site": ["P", "2a", 0.8104, 0, 0.0399]}, "method": {"name": "DD-RSH-CAM supercell at one k-point, with the atoms held where r²SCAN left them after a search in PBEsol, and corrected for its size", "program": "VASP 6.6.1, with our DFT code for the band gap and the permittivities, and pydefect 0.10.1 for the correction", "known_error": "Seventeen donors' levels were 0.19 eV from measured ones on average, but the six deeper than 0.1 eV were 0.4 off and the worst 1.7."}, "notes": ["Only the nearest neighbours are listed, so longer bonds may be left out."], "caution": "Some of these results are doubtful; see the notes after them.", "values": {"host_band_gap_eV": 1.47, "stable_charges": [1, -1], "transition_levels": [{"charges": "+1/-1", "above_valence_band_eV": 0.93, "below_conduction_band_eV": 0.54}]}, "structure": {"cell": {"a": 13.049, "b": 7.587, "c": 6.637, "beta": 118.92}, "sites": [["Ag", "2a", 0, 0, 0], ["Ag", "2a", 0.2921, 0, 0.0269], ["Ag", "2a", 0.589, 0, 0.7982], ["P", "2a", 0.0832, 0, 0.7245], ["P", "2a", 0.4917, 0, 0.0485], ["P", "2a", 0.8104, 0, 0.0399], ["P", "4b", 0.0209, 0.2443, 0.5272], ["P", "4b", 0.0802, 0.2713, 0.2622], ["P", "4b", 0.2627, 0.3507, 0.498], ["P", "4b", 0.3333, 0.2775, 0.2676]], "relaxed_in": "r²SCAN", "starting_structure": "a measured one from the Crystallography Open Database"}, "ground_state": {"method": "r²SCAN", "program": "our DFT code", "energy_above_hull_meV_per_atom": 0, "magnetic_order": "none"}, "notes_on_the_results": {"notes": ["Charges from +1 to −1 were calculated, in a supercell of 56 atoms whose images lie 10.1 Å apart. There, at one mean-value k-point, away from Γ, VASP relaxed 13 defect structures with PBEsol, and then, with r²SCAN, the best at each charge that the defect held. A relaxation stops, often at its first step in the second functional, once it is predicted to gain under 4 meV more in the first or 8 meV in the second, and that gain is counted. One that runs out of steps may have up to 50 meV left. The size correction (after Kumagai and Oba) uses a static permittivity of 10.5 to 11.4 by axis. Of three sites it is on the one that is lowest at a charge of +1, by 0.60 and 1.41 eV in PBEsol. Its other charges were started only there, and on another site its levels may differ. Of the seven sites that P has, only three were calculated.", "VASP then ran DD-RSH-CAM on three of the defect's structures and on the perfect cell, with the atoms held. Those are the states that were stable in r²SCAN or might become so, and the hybrid hasn't tested any other charge. The valence-band top is the perfect cell's highest level, moved by r²SCAN's step from its k-point to the true top, and the gap of 1.5 eV is DD-RSH-CAM's by our DFT code. DD-RSH-CAM's share of exact exchange falls from 100% at short range to 10% at long range, which is the inverse of the crystal's electronic permittivity, and is half way between at 0.4 Å.", "As the Fermi level rises through the gap, the defect's charge goes from +1 to −1. (+1/−1) lies 0.93 eV above the valence-band top and 0.54 eV below the conduction-band bottom. It takes more than one electron at once (negative U), and there the charge 0 lies 0.29 eV higher.", "Counting from the valence-band top, the study from r²SCAN's energies, in HSE06's gap of 1.4 eV, has (+1/−1) at 0.76 eV. That puts (+1/−1) 0.69 eV below HSE06's conduction-band bottom.", "At a charge of +1, it has 2 P at 1.67 Å, where P had 2 P at 2.19 Å and 2 Ag at 2.54 to 2.61 Å (of which 2 Ag are now 3.40 to 3.57 Å away), and lies 0.6 Å off the site, and 2 Ag atoms have moved 0.6 to 0.8 Å away from the defect's site. At a charge of −1, it has 1 P at 1.53 Å and 1 Ag at 2.42 Å, where P had 2 P at 2.19 Å and 2 Ag at 2.54 to 2.61 Å (of which 1 Ag is now 3.98 Å away and 1 P is now 2.73 Å away), and lies 1.0 Å off the site, and one Ag atom has moved 0.7 Å away from the defect's site.", "At a charge of −1, DD-RSH-CAM leaves a force of 1.3 eV/Å, net of any in the perfect cell, on an atom, so that state might gain up to some tenths of an eV by relaxing.", "The remaining notes are on the crystal's structure and ground state.", "At its size, the gap in r²SCAN is typically 20 to 40% too narrow, by our tests, and can be under half the real one."]}, "run_times": {"this_property": ["Our DFT code, r²SCAN DFPT permittivity and Born charges with their ground state (14 atoms, 75 k-points, further k-points of its own for the field's response): 61 s on 16 vCPUs (AMD EPYC).", "Our DFT code, RPA@r²SCAN dielectric matrix at one q-point with its ground state (14 atoms, 2 k-points, 1,200 empty bands, 150 eV screening cutoff): 37 s on 16 vCPUs (Intel Xeon).", "Our DFT code, DD-RSH-CAM single point (14 atoms, 48 k-points): 2.5 min on 16 vCPUs (Intel Xeon).", "Our DFT code, DD-RSH-CAM's screened stand-in single point with band energies (14 atoms, 48 k-points, bands at 2 k-points): 1.7 min on 16 vCPUs (AMD EPYC).", "Our DFT code, r²SCAN single point (14 atoms, 30 k-points): 5 s on 4 vCPUs (AMD EPYC).", "Our DFT code, HSE06 single point with band energies (14 atoms, 48 k-points, bands at 2 k-points): 5.2 min on 16 vCPUs (Intel Xeon).", "Our DFT code, r²SCAN single point with band energies (14 atoms, 75 k-points, bands at 4 k-points): 10 s on 4 vCPUs (AMD EPYC).", "Our DFT code, r²SCAN DFPT Γ-point phonons, permittivity and Born charges with their ground state (14 atoms, 75 k-points, further k-points of its own for the field's response): 99 s on 16 vCPUs (AMD EPYC).", "pydefect, finite-size charge corrections, 14 runs: 2 to 3 s each on 4 vCPUs (AMD EPYC), summing to 35 s.", "Its runs, timed or not, include those on the perfect crystal, and the semilocal search for the defect's structures."]}}